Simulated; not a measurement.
{"formula": "Ag3Sn", "space_group": "Pmmn", "property": "phonon spectrum", "method": {"name": "harmonic phonons by finite displacements in r²SCAN", "program": "The DFT code for the forces and phonopy 4.13 for the interpolation, with our own scripts for the force constants and sums", "known_error": "In our tests on crystals that r²SCAN makes metals without moments, the entropy at 298 K was typically 2% from the measured one and at worst 13% too low (13 crystals), the highest optical frequency at Γ, without any longitudinal shift, typically 4% and at worst 14% (14), and the zone's boundary wasn't tested."}, "notes": ["The force constants are from frozen waves at 8 distinct wavevectors, on a superlattice that is at least 9 Å across.", "The electrons are smeared by 0.15 eV, which weakens any anomaly that comes from the Fermi surface.", "On a superlattice under 10 Å across the displacements may be off by 5% or more, since it has few of the long waves on which they rest.", "The sums over the modes are given whether or not the crystal survives to each temperature, and leave out anharmonicity, thermal expansion and the electrons' part.", "The k-points can move a metal's low modes far: in our tests a denser mesh raised one by half in one metal, and made a large imaginary one real in another.", "An instability that the Fermi surface causes between the calculated wavevectors could be missed, as could a weak one to a uniform strain.", "The Debye temperature is that of a Debye spectrum with the same mean frequency, and can lie far from the usual one, which rests on the sound waves.", "The dispersion's lines are in the reciprocal axes of the conventional cell, and run from Γ up to the wave that doubles the primitive cell. A point with * is interpolated, which is least sure for the lowest branches, and can make a real mode imaginary. On a superlattice under 10 Å across, a low mode with * can be off by half or more, as one was in our test of HfVGe.", "Wavevectors q are in the reciprocal axes of the conventional cell.", "The values leave out spin–orbit coupling.", "The remaining notes are on the crystal's structure and ground state.", "r²SCAN puts grey tin, the reference for Sn, about 0.1 eV per atom too far below white tin, the metal (against the real difference in Mehl et al., arXiv:2010.07168). So a metal's formation energy can be about 0.1 eV too high for each Sn atom, as our fit to measured intermetallics also finds, with a wide scatter. That changes its energy above the hull only where elemental Sn is a competing phase."], "structure": {"origin_choice": 2, "cell": {"a": 4.802, "b": 6.005, "c": 5.22}, "sites": [["Ag", "2a", 0.25, 0.25, 0.1736], ["Ag", "4e", 0.25, 0.0004, 0.6623], ["Sn", "2b", 0.25, 0.75, 0.1676]], "relaxed_in": "r²SCAN", "starting_structure": "a measured one from the Crystallography Open Database"}, "values": {"has_imaginary_modes": false, "highest_frequency_cm-1": 154, "optical_frequencies_at_gamma_cm-1": [59, 68, 68, 69, 69, 73, 74, 79, 86, 87, 96, 106, 108, 114, 115, 117, 122, 122, 130, 134, 154], "frequencies_at_zone_boundary_cm-1": {"q = (0, 1/2, 0)": [35, 35, 41, 41, 70, 70, 79, 79, 84, 84, 86, 86, 94, 94, 99, 99, 107, 107, 109, 109, 123, 123, 142, 142], "q = (0, 0, 1/2)": [39, 44, 47, 50, 60, 62, 69, 73, 75, 81, 82, 86, 89, 98, 101, 106, 108, 113, 119, 123, 132, 135, 139, 140], "q = (1/2, 0, 0)": [51, 51, 52, 52, 65, 65, 69, 69, 70, 70, 79, 79, 93, 93, 94, 94, 111, 111, 132, 132, 137, 137, 141, 141], "q = (0, 1/2, 1/2)": [52, 52, 54, 54, 57, 57, 63, 63, 80, 80, 84, 84, 106, 106, 108, 108, 117, 117, 123, 123, 124, 124, 129, 129], "q = (1/2, 0, 1/2)": [53, 53, 62, 62, 64, 64, 70, 70, 72, 72, 76, 76, 81, 81, 81, 81, 122, 122, 126, 126, 139, 139, 146, 146], "q = (1/2, 1/2, 0)": [55, 55, 58, 58, 62, 62, 66, 66, 71, 71, 72, 72, 101, 101, 105, 105, 115, 115, 128, 128, 132, 132, 134, 134], "q = (1/2, 1/2, 1/2)": [61, 61, 61, 61, 65, 65, 70, 70, 76, 76, 78, 78, 80, 80, 84, 84, 127, 127, 130, 130, 132, 132, 135, 135]}, "dispersion_cm-1": {"(ζ, 0, 0)": {"ζ = 0": [0, 0, 0, 59, 68, 68, 69, 69, 73, 74, 79, 86, 87, 96, 106, 108, 114, 115, 117, 122, 122, 130, 134, 154], "ζ = 1/8*": [15, 15, 31, 60, 67, 67, 68, 69, 70, 74, 76, 86, 91, 97, 98, 106, 107, 119, 119, 124, 128, 130, 137, 151], "ζ = 1/4*": [29, 29, 60, 61, 64, 64, 64, 66, 73, 74, 74, 82, 91, 96, 96, 99, 99, 123, 126, 130, 132, 134, 141, 144], "ζ = 3/8*": [41, 42, 58, 59, 62, 64, 66, 70, 74, 74, 76, 86, 86, 90, 95, 96, 97, 125, 131, 133, 135, 137, 137, 143], "ζ = 1/2": [51, 51, 52, 52, 65, 65, 69, 69, 70, 70, 79, 79, 93, 93, 94, 94, 111, 111, 132, 132, 137, 137, 141, 141]}, "(0, ζ, 0)": {"ζ = 0": [0, 0, 0, 59, 68, 68, 69, 69, 73, 74, 79, 86, 87, 96, 106, 108, 114, 115, 117, 122, 122, 130, 134, 154], "ζ = 1/8*": [9, 11, 24, 61, 62, 64, 69, 70, 76, 79, 81, 83, 89, 99, 102, 106, 110, 116, 120, 121, 121, 129, 133, 153], "ζ = 1/4*": [17, 22, 47, 53, 56, 65, 70, 74, 78, 79, 85, 87, 94, 95, 101, 103, 108, 113, 115, 118, 125, 128, 131, 151], "ζ = 3/8*": [26, 32, 44, 49, 63, 71, 74, 75, 81, 81, 87, 89, 93, 96, 101, 101, 104, 109, 110, 114, 121, 127, 135, 147], "ζ = 1/2": [35, 35, 41, 41, 70, 70, 79, 79, 84, 84, 86, 86, 94, 94, 99, 99, 107, 107, 109, 109, 123, 123, 142, 142]}, "(0, 0, ζ)": {"ζ = 0": [0, 0, 0, 59, 68, 68, 69, 69, 73, 74, 79, 86, 87, 96, 106, 108, 114, 115, 117, 122, 122, 130, 134, 154], "ζ = 1/8*": [12, 12, 26, 58, 67, 68, 69, 70, 72, 73, 77, 87, 88, 95, 107, 109, 113, 116, 117, 121, 123, 132, 132, 153], "ζ = 1/4*": [23, 24, 51, 55, 64, 66, 66, 69, 71, 75, 78, 85, 90, 91, 108, 111, 113, 114, 121, 121, 125, 128, 136, 149], "ζ = 3/8*": [33, 36, 51, 57, 61, 63, 69, 72, 73, 75, 83, 86, 88, 91, 106, 108, 113, 115, 117, 122, 129, 131, 139, 144], "ζ = 1/2": [39, 44, 47, 50, 60, 62, 69, 73, 75, 81, 82, 86, 89, 98, 101, 106, 108, 113, 119, 123, 132, 135, 139, 140]}}, "density_of_states": {"bin_width_cm-1": 10, "percent_of_modes": [0, 0, 1, 2, 4, 9, 14, 13, 11, 8, 7, 6, 9, 13, 3, 0]}, "mean_frequency_cm-1": 91, "mean_frequency_by_element_cm-1": {"Ag": 88, "Sn": 99}, "debye_temperature_of_the_mean_frequency_K": 174, "widest_gap_cm-1": 0, "zero_point_energy_meV_per_atom": 16.8, "vibrational_free_energy_meV_per_atom": {"50 K": 15, "100 K": 7, "200 K": -25, "298 K": -68, "600 K": -247, "1000 K": -544}, "vibrational_entropy_J_per_K_mol_atoms": {"50 K": 9.0, "100 K": 21.8, "200 K": 37.8, "298 K": 47.5, "600 K": 64.7, "1000 K": 77.4}, "isochoric_heat_capacity_J_per_K_mol_atoms": {"50 K": 14.7, "100 K": 21.5, "200 K": 24.0, "298 K": 24.5, "600 K": 24.8, "1000 K": 24.9}, "isochoric_specific_heat_at_298_K_J_per_g_K": 0.222, "mean_on_site_force_constant_N_per_m": {"Ag": 55, "Sn": 75}, "rms_displacement_along_one_axis_at_298_K_Å": {"Ag": 0.119, "Sn": 0.105}, "rms_displacement_along_one_axis_at_0_K_Å": {"Ag": 0.045, "Sn": 0.041}, "rms_displacement_by_axis_at_298_K_Å": {"Ag": {"a": 0.113, "b": 0.121, "c": 0.123}, "Sn": {"a": 0.099, "b": 0.104, "c": 0.11}}}, "measured": ["The measured standard entropy is 46.88 J/(K·mol of atoms), extrapolated from measurements at 327 to 427 K, at 298 K, by electromotive force measurements (Voronin and Osadchii, Geochemistry International, 2025).", "A measured entropy includes any share of the spins and of the conduction electrons, and what expansion adds, which a value at a fixed volume leaves out.", "Measured: standard entropy 187.5 J/(mol K) (298.15 K, solid-state EMF at 327-427 K).", "Measured: standard entropy 187.5 J/(mol K), or 46.88 J/(K·mol of atoms) (298.15 K, solid-state EMF at 327-427 K)."], "ground_state": {"method": "r²SCAN", "program": "dft", "energy_above_hull_meV_per_atom": 19, "magnetic_order": "none"}, "notes_on_the_results": {"notes": ["The zone's boundary is listed only where a wave doubles the cell. The softest mode there has 77% of its kinetic energy on Ag and 23% on Sn, and moves the atoms mostly along c. Ag moves furthest.", "The spectrum has no gap wider than 6 cm⁻¹."]}, "run_times": {"this_property": ["r²SCAN single point (8 atoms, 576 k-points): 19 s on 4 vCPUs (AMD EPYC).", "r²SCAN single point, 34 runs: from 25 s (8 atoms, 576 k-points) to 2.1 min (16 atoms, 288 k-points) on 16 vCPUs, summing to 30 min.", "phonopy, phonon spectrum and thermal properties from given force constants (8 atoms): 1 s on 4 vCPUs (AMD EPYC).", "phonopy, phonon density of states from given force constants (8 atoms): 1 s on 4 vCPUs (AMD EPYC).", "phonopy, phonon dispersion from given force constants (8 atoms): 1 s on 4 vCPUs (AMD EPYC).", "Together these used 8.1 vCPU-hours."]}}